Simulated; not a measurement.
{"formula": "NiGe(BO3)2", "space_group": "R-3", "property": "band gap and magnetic moments under pressure", "method": {"name": "r²SCAN+U (U = 2.4 eV on Ni), from cells of slightly less and more volume with the shape and atoms relaxed, at 0 K", "program": "dft", "known_error": "In our tests of r²SCAN on nine mostly stiff crystals without moments, the gap's dE/d ln V was on average 1.0 eV from the measured one and its dE/dP 7 meV per GPa, though a soft crystal's error per GPa can be many times that, and those tests say nothing of a magnet's slopes."}, "notes": ["The remaining notes are on the crystal's structure and ground state.", "In our tests on oxides of divalent Mn or Ni, the gap in r²SCAN with a U was mostly too narrow, by up to 1.8 eV.", "r²SCAN+U can choose the wrong magnetic order, or give one to a crystal that really has none."], "caution": "Some of these results are doubtful; see the notes after them.", "values": {"gap_slope_with_pressure_meV_per_GPa": null, "gap_slope_with_log_volume_eV": null, "least_direct_gap_slope_with_log_volume_eV": -4.31, "log_moment_slope_with_log_volume": -0.03, "hydrostatic_bulk_modulus_GPa": 185}, "structure": {"cell": {"a": 4.568, "c": 14.249}, "sites": [["Ni", "3a", 0, 0, 0], ["Ge", "3b", 0, 0, 0.5], ["B", "6c", 0, 0, 0.2433], ["O", "18f", 0.0209, 0.3111, 0.2447]], "relaxed_in": "r²SCAN+U (U = 2.4 eV on Ni)", "starting_structure": "a calculated one from the Open Quantum Materials Database"}, "ground_state": {"method": "r²SCAN+U", "program": "dft", "energy_above_hull_meV_per_atom": 0, "band_gap_eV": 4.42, "magnetic_order": "ferromagnetic", "kind_of_order_is_decided_in_this_method": false}, "notes_on_the_results": {"notes": ["With 2% less and more volume (steps of 0.02 in ln V), and the shape and atoms relaxed, in the same magnetic order, the pressure changes by +3.89 and −3.51 GPa, which is a bulk modulus of 185 GPa. Each 1% of volume changes a by 0.23% and c by 0.55%.", "The r²SCAN+U gap changes by +83 meV when squeezed and by −93 meV when stretched. Those make no single slope. The squeezed side alone gives a dE/d ln V of −4.16 eV and the stretched side −4.64, and neither counts as a result.", "The least direct gap changes by +83 meV when squeezed and by −89 meV when stretched, so its dE/d ln V is −4.31 eV and its dE/dP is 23.3 meV per GPa.", "The integral of the spin density's size, which is 0.21 μB per atom, changes by +0.06% when squeezed and by −0.06% when stretched, so d ln m/d ln V is −0.03. The net moment doesn't change.", "The remaining notes are on the crystal's structure and ground state.", "The magnetic order is undecided, since the lowest states are too close to rank with confidence.", "The gap depends on the order: in r²SCAN+U and on the same k-points, another state, with opposed spins and no net moment, has a gap that is 0.15 eV wider."]}, "run_times": {"this_property": ["r²SCAN+U relaxation in a fixed cell, 5 runs (10 atoms, 448 k-points, spin-polarised): from 7 s (1 step) to 16 s (4 steps) on 16 vCPUs (AMD EPYC), summing to 67 s.", "r²SCAN+U single point with band energies, 3 runs (10 atoms, 448 k-points, spin-polarised): from 8 s (bands at 68 k-points) to 8 s (bands at 40 k-points) on 16 vCPUs (AMD EPYC), summing to 24 s.", "Together these used 24 vCPU-minutes."]}}